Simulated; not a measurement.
{"formula": "VCr3Pd12", "space_group": "P4/mmm", "property": "magnetic moments under pressure", "method": {"name": "r²SCAN, from cells of slightly less and more volume with the shape and atoms relaxed, at 0 K", "program": "dft", "known_error": "In our tests of r²SCAN on three strongly magnetic metals, the net moment's fall with pressure was within 12% of the measured one in two of them, but three times too small in YFe₂, and in 29 crystals whose d ln m/d ln V was 1 or more, another meta-GGA found no magnetic order in half, and typically differed by a factor of two in the rest."}, "notes": ["The remaining notes are on the crystal's structure and ground state.", "r²SCAN can give a metal moments that are too large, or that the real one lacks, and can choose the wrong order."], "structure": {"cell": {"a": 3.886, "c": 15.595}, "sites": [["V", "1a", 0, 0, 0], ["Cr", "1b", 0, 0, 0.5], ["Cr", "2g", 0, 0, 0.2502], ["Pd", "1c", 0.5, 0.5, 0], ["Pd", "1d", 0.5, 0.5, 0.5], ["Pd", "2h", 0.5, 0.5, 0.2487], ["Pd", "4i", 0, 0.5, 0.1224], ["Pd", "4i", 0, 0.5, 0.3748]], "relaxed_in": "r²SCAN", "starting_structure": "a calculated one from the Alexandria database"}, "values": {"log_moment_slope_with_log_volume": 0.65, "hydrostatic_bulk_modulus_GPa": 170}, "ground_state": {"method": "r²SCAN", "program": "dft", "energy_above_hull_meV_per_atom": 0, "magnetic_order": "antiferromagnetic"}, "notes_on_the_results": {"notes": ["With 2% less and more volume (steps of 0.02 in ln V), and the shape and atoms relaxed, in the same magnetic order, the pressure changes by +3.59 and −3.23 GPa, which is a bulk modulus of 170 GPa. Each 1% of volume changes a by 0.33% and c by 0.35%.", "The integral of the spin density's size, which is 0.90 μB per atom, changes by −1.32% when squeezed and by +1.28% when stretched, so d ln m/d ln V is 0.65."]}, "run_times": {"this_property": ["r²SCAN relaxation in a fixed cell, 7 runs (32 atoms, 196 k-points, spin-polarised): from 1.7 min (1 step) to 5.5 min (3 steps) on 16 vCPUs (Intel Xeon), summing to 22 min."]}}